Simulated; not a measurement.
{"formula": "CaLa4Te5", "space_group": "I4/m", "property": "plasma frequency and Fermi velocity", "method": {"name": "r²SCAN+rVV10", "program": "The DFT code and BoltzTraP2 26.3.1", "known_error": "In our tests on 28 metals, its plasma frequencies missed the measured ones by 13% in the median and were mostly too high, most of all in the magnets Fe and FeSn, at 1.7 and 2.6 times the measured."}, "notes": ["BoltzTraP2 interpolated the bands from 4973 irreducible k-points. The sums over the Fermi surface are at 300 K, without spin–orbit coupling. The plasma frequency is Drude's, unscreened. All electrons are taken to have one mean free path λ, which isn't calculated. Correlations that make electrons heavier are left out."], "caution": "The crystal's structure or ground state is in some doubt; see the notes after the results.", "structure": {"cell": {"a": 10.176, "c": 6.44}, "sites": [["Ca", "2a", 0, 0, 0], ["La", "8h", 0.1962, 0.4023, 0], ["Te", "2b", 0, 0, 0.5], ["Te", "8h", 0.0993, 0.7085, 0]], "relaxed_in": "r²SCAN+rVV10", "starting_structure": "a calculated one from the Alexandria database"}, "values": {"plasma_frequency_eV": 3.83, "rms_fermi_velocity_1e5_m_per_s": 5.71, "resistivity_times_mean_free_path_1e-16_ohm_m2": 20.2, "lowest_plasma_frequency_eV": 3.57, "highest_plasma_frequency_eV": 4.32, "resistivity_times_mean_free_path_along_best_axis_1e-16_ohm_m2": 16.3, "resistivity_times_mean_free_path_along_worst_axis_1e-16_ohm_m2": 22.9}, "ground_state": {"method": "r²SCAN+rVV10", "program": "dft", "energy_above_hull_meV_per_atom": 20, "magnetic_order": "none"}, "notes_on_the_results": {"notes": ["The plasma frequency is 3.57 eV in the ab plane and 4.32 along c, with a root mean square of 3.83. On their own k-mesh, these sums have 0.57 states per eV and atom at the Fermi level.", "The resistivity times λ is 22.9 × 10⁻¹⁶ Ω m² in the ab plane and 16.3 along c, with a harmonic mean of 20.2.", "The remaining notes are on the crystal's structure and ground state.", "Another structure of this formula, one from Alexandria in space group I4/mmm, lies 6 meV per atom below the crystal."]}, "run_times": {"this_property": ["r²SCAN+rVV10 single point with band energies, 13 runs (10 atoms, 160 k-points): from 19 s (bands at 42 k-points) to 2.0 min (bands at 1,657 k-points) on 16 vCPUs (Intel Xeon), summing to 13 min.", "BoltzTraP2, band interpolation and Boltzmann transport, 5 runs (10 atoms, 6 bands): from 3 s (42 irreducible k-points) to 17 s (1,760 irreducible k-points) on 4 vCPUs (Intel Xeon), summing to 33 s.", "BoltzTraP2, band interpolation and Boltzmann transport (10 atoms, 6 bands, 4,973 irreducible k-points): 75 s on 32 vCPUs (Intel Xeon).", "Together these used 4.0 vCPU-hours."]}}